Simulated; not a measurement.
{"formula": "CaBi3S6", "space_group": "P2_1/m", "property": "relaxed structure and formation energy", "method": {"name": "r²SCAN+rVV10", "program": "dft"}, "notes": ["A learned potential took the relaxation's first steps, and DFT finished it. No distortion of lower symmetry was looked for, except any that an order of spins or orbitals brings, so the crystal may be unstable against one.", "The values with spin–orbit coupling rest on a further run, with no atom moved. All the others leave it out. In our tests on four compounds of Pb, formation energies lay 0.12 eV per atom below measured enthalpies on average without the coupling, and 0.03 below with it.", "The hull is built from a list of measured and predicted phases of these elements, in the same method. Most of those were relaxed by a learned potential and then loosely by DFT, which in a few left the potential's cell as it was.", "Without spin–orbit coupling, which lowers free atoms of Tl, Pb, Bi and Po, the cohesive energy is too high.", "The states at the Fermi level are averaged over about 0.1 eV.", "A label such as Bi1 counts that element's sites, in the structure's order.", "The formation energy is relative to fcc Ca, rhombohedral Bi and orthorhombic S₈.", "Our list of phases has no other structure of this formula, so none was compared."], "structure": {"cell": {"a": 11.674, "b": 3.919, "c": 11.632, "beta": 109.45}, "sites": [["Ca", "2e", 0.2012, 0.25, 0.0441], ["Bi", "2e", 0.3343, 0.25, 0.4392], ["Bi", "2e", 0.5969, 0.25, 0.1562], ["Bi", "2e", 0.9756, 0.25, 0.7164], ["S", "2e", 0.1124, 0.25, 0.4616], ["S", "2e", 0.239, 0.25, 0.7932], ["S", "2e", 0.5713, 0.25, 0.3938], ["S", "2e", 0.6015, 0.25, 0.9281], ["S", "2e", 0.7639, 0.25, 0.7527], ["S", "2e", 0.9702, 0.25, 0.1011]], "relaxed_in": "r²SCAN+rVV10", "before_relaxation": {"source": "a calculated one from the Alexandria database", "space_group": "P2_1/m", "cell": {"a": 11.793, "b": 3.975, "c": 11.98, "beta": 110.22}, "sites": [["Ca", "2e", 0.2075, 0.25, 0.0453], ["Bi", "2e", 0.3382, 0.25, 0.4348], ["Bi", "2e", 0.6013, 0.25, 0.1564], ["Bi", "2e", 0.9696, 0.25, 0.7277], ["S", "2e", 0.1086, 0.25, 0.4445], ["S", "2e", 0.234, 0.25, 0.7996], ["S", "2e", 0.576, 0.25, 0.4], ["S", "2e", 0.5984, 0.25, 0.9327], ["S", "2e", 0.7562, 0.25, 0.757], ["S", "2e", 0.972, 0.25, 0.0931]]}}, "values": {"formation_energy_eV_per_atom": -0.736, "energy_above_hull_meV_per_atom": 101, "cohesive_energy_eV_per_atom": 3.57, "band_gap_eV": 0.0, "states_at_fermi_level_per_eV_per_atom": 0.33, "unenhanced_sommerfeld_coefficient_mJ_per_K2_per_mol_of_atoms": 0.77, "density_g_per_cm3": 5.69, "volume_Å3_per_atom": 25.09, "magnetic_order": "none", "formation_energy_with_spin_orbit_eV_per_atom": -0.638, "band_gap_with_spin_orbit_eV": 0.0, "states_at_fermi_level_with_spin_orbit_per_eV_per_atom": 0.33, "dimensions_of_bonding": 3, "is_polar": false, "nearest_neighbours_Å": {"Bi–S": 2.64, "Ca–S": 2.91}, "neighbours": {"Ca": "8 S at 2.91 to 3.09 Å", "Bi1": "6 S at 2.69 to 2.98 Å [BiS₆ octahedron, uneven bonds, angles 85 to 96°]", "Bi2 and Bi3": "6 S at 2.64 to 2.94 Å [BiS₆ octahedron, uneven bonds, angles 80 to 109°]", "S1": "3 Bi (1 at 2.69 and 2 at 2.79 Å)", "S2": "3 Bi (2 at 2.67 and 1 at 2.90 Å) and 1 Ca at 3.09 Å", "S3": "4 Bi (2 at 2.72, 1 at 2.88 and 1 at 2.98 Å)", "S4": "3 Bi (1 at 2.67 and 2 at 2.94 Å) and 2 Ca at 2.96 Å", "S5": "3 Bi (1 at 2.64 and 2 at 2.90 Å) and 2 Ca at 2.99 Å", "S6": "2 Bi at 2.80 Å and 3 Ca (2 at 2.91 and 1 at 2.98 Å)"}, "shortest_distances_of_other_pairs_Å": {"Ca–Bi": 3.84, "Ca–Ca": 3.92, "Bi–Bi": 3.92}, "lowest_mixture_of_other_formulas": [{"formula": "Bi2S3", "space_group": "Pnma", "share_of_atoms": 0.75, "formation_energy_eV_per_atom": -0.454, "structure_is_from": "the Materials Project"}, {"formula": "CaS", "space_group": "Fm-3m", "share_of_atoms": 0.2, "formation_energy_eV_per_atom": -2.485, "structure_is_from": "the Materials Project"}, {"formula": "S", "share_of_atoms": 0.05}], "energy_above_that_mixture_meV_per_atom": 101}, "notes_on_the_results": {"notes": ["Through its 8 S, Ca shares faces with 2 Ca and 1 Bi, edges with 2 Ca and 6 Bi, and corners with 6 Bi. Through its 6 S, Bi1 shares edges with 1 Ca and 6 Bi, and corners with 2 Ca and 3 Bi (Bi–S–Bi 123 to 125°). Through its 6 S, Bi2 shares edges with 3 Ca and 4 Bi, and corners with 2 Ca and 5 Bi (Bi–S–Bi 123 to 133°). Through its 6 S, Bi3 shares a face with 1 Ca, edges with 2 Ca and 4 Bi, and corners with 2 Ca and 2 Bi (Bi–S–Bi 133°).", "No lower state came from starting with parallel or opposed spins. The first, coarse run had moments, which died in the relaxation."], "on_the_method": {"known_error": "On compounds with a large volume per atom in our tests, it missed measured formation enthalpies by 0.06 eV per atom and volumes by 1.7% on average. Its competing phases and elements may have used any of our builds. Put on one zero, their energies agreed within 0.13 meV per atom in nine of ten, but about one magnetic run in fifty ended in another state."}}, "run_times": {"relaxation_and_ground_state": ["The learned potential PET-MAD, first guess at the structure, which DFT may not use (20 atoms): 14 s on 4 vCPUs (AMD EPYC).", "r²SCAN+rVV10 single point, 11 runs (20 atoms): from 9 s (81 k-points, light settings) to 30 s (81 k-points, spin-polarised, light settings) on 16 vCPUs (AMD EPYC), summing to 3.1 min.", "r²SCAN+rVV10 relaxation, 2 runs (20 atoms, 84 k-points, spin-polarised, 8 steps): 51 to 65 s each on 16 vCPUs (AMD EPYC).", "r²SCAN+rVV10 single point with band energies (20 atoms, 90 k-points, bands at 161 k-points): 18 s on 16 vCPUs (AMD EPYC).", "r²SCAN+rVV10 single point with density of states (20 atoms, 48 k-points, 384-point k-mesh for the density of states): 19 s on 16 vCPUs (AMD EPYC).", "r²SCAN+rVV10+SOC single point with density of states (20 atoms, 48 k-points, 384-point k-mesh for the density of states): 84 s on 16 vCPUs (AMD EPYC).", "Together these used 1.9 vCPU-hours."]}}